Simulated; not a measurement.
{"formula": "HfSiO4", "space_group": "I4_1/amd", "property": "a dopant's or impurity's charge states, levels and formation energy", "of": {"defect": "V on Hf's site"}, "series": ["Guests on Hf's site in HfSiO4 (I4_1/amd)", "V on Hf's site in different crystals"], "results": {"r²SCAN": {"method": {"name": "r²SCAN supercell at one k-point, searched from several starting structures in PBEsol, corrected for its size, and set against HSE06's band edges, with the energies of the states that are stable or nearly so from a larger supercell of 252 atoms", "program": "VASP 6.6.1 for the supercells and the alignment of the band edges, and our DFT code for the host's permittivities, gap in HSE06 and competing phases, with our own scripts for the search, the relaxations and the size correction", "known_error": "As it's run here, against 45 measured levels of 3d metals on a site (19 in Si or Ge), this method was 0.21 eV off on average, or 17% of the gap (101% at worst), and mostly too high, where guessing mid-gap is 24% off. Any that it didn't find in the gap (8) count as at its edge. That missed our pass mark, since it often mistook the change from one guest to another. As it's run here, 30 levels of 3d metals were 0.19 eV from measured ones on average, or 22% of their mean depth, and mostly too high. Any that it didn't find in the gap (1) count as at its edge. The tests of the method as it's run here weren't blind: the calculation, and our rules for which values count, were refined after results on those cases had been seen, though nothing was fitted to them. With earlier builds and no larger supercell, a blind test passed our mark on 28 levels of Ti to Cu, nearly all in tetrahedral semiconductors, whose depths were 0.18 eV from measured ones on average (21% of the mean depth), though both in gaps of over 3.5 eV were 0.8 eV too high. Formation energies were checked only for 8 interstitial 3d metals in Si, and were 0.43 eV (16%) from measured ones on average, and mostly too low.", "formation_energies": "They are VASP's, all lowered by 0.28 eV, which is our DFT code's difference from it on single points at a charge of −1, each with its own elements. That is because VASP's PAW files here are lighter."}, "values": {"host_band_gap_in_HSE06_eV": 7.25, "stable_charges": [1, 0, -1, -2], "transition_levels": [{"charges": "+1/0", "above_valence_band_eV": 1.78, "below_conduction_band_eV": 5.46}, {"charges": "0/-1", "above_valence_band_eV": 2.92, "below_conduction_band_eV": 4.33}, {"charges": "-1/-2", "above_valence_band_eV": 5.16, "below_conduction_band_eV": 2.09}], "formation_energy_with_fermi_level_at_valence_band_top_eV": {"+1": 0.14, "0": 1.93, "-1": 4.84, "-2": 10.0}, "formation_energy_with_fermi_level_in_mid_gap_eV": 1.22, "growth_for_these_energies": {"favours_the_defect": "most", "chemical_potentials_from_elements_at_0_K_eV": {"V": -4.52, "Hf": -8.23}, "in_equilibrium_with": ["solid VO₂ (structure from our own calculations)", "solid SiO₂ from the Materials Project"]}, "unpaired_electrons": {"+1": 0, "0": 1, "-1": 2, "-2": 3}, "capture_of_a_carrier": {"charge_before": 0, "captures": "electron", "zero_phonon_line_eV": 4.33, "relaxation_energy_eV": 1.23, "mean_phonon_energy_meV": 67, "huang_rhys_factor": 18.3, "classical_barrier_to_nonradiative_capture_eV": 1.94, "emission_peak_if_radiative_eV": 3.09, "emission_width_at_300_K_eV": 0.73}, "further_charges_may_be_stable": true}, "bader_charges": {"method": "Bader's partition of r²SCAN's density in our DFT code, on VASP's structures and spins, in units of e. They are usually much smaller than formal charges.", "by_the_cell's_charge": {"+1": {"guest": 2.39, "atom_that_it_replaces": 2.81, "nearest_neighbours": [{"element": "O", "count": 8, "mean_charge": -1.4, "in_the_perfect_crystal": -1.53}]}, "0": {"guest": 2.27, "atom_that_it_replaces": 2.81, "nearest_neighbours": [{"element": "O", "count": 8, "mean_charge": -1.47, "in_the_perfect_crystal": -1.53}]}, "−1": {"guest": 2.03, "atom_that_it_replaces": 2.81, "nearest_neighbours": [{"element": "O", "count": 7, "mean_charge": -1.52, "in_the_perfect_crystal": -1.53}]}, "−2": {"guest": 1.58, "atom_that_it_replaces": 2.81, "nearest_neighbours": [{"element": "O", "count": 6, "mean_charge": -1.55, "in_the_perfect_crystal": -1.53}]}}}, "second_code": {"method": "Our DFT code repeated the stable states in r²SCAN as single points on VASP's structures and spins, with its own PAW files and its own energies of the elements. It then searched each for a lower electronic state, with the spin free and the atoms held. The structures, the band edges, any change in a larger supercell and any hydrogen-like estimate are taken from the first calculation, so those aren't checked.", "levels_above_valence_band": {"(+1/0)": {"VASP_eV": 1.78, "dft_eV": 1.81, "difference_as_percent_of_the_gap": 0.4}, "(0/−1)": {"VASP_eV": 2.92, "dft_eV": 2.98, "difference_as_percent_of_the_gap": 0.9}, "(−1/−2)": {"VASP_eV": 5.16, "dft_eV": 5.24, "difference_as_percent_of_the_gap": 1.2}}, "formation_energy_from_the_elements_in_mid_gap": {"VASP_eV": 5.22, "dft_eV": 4.93, "difference_as_percent": -5.5}, "search_by_charge": {"+1": "It found no state more than 0.05 eV lower.", "0": "It found no state more than 0.05 eV lower.", "−1": "It found no state more than 0.05 eV lower.", "−2": "It found no state more than 0.05 eV lower."}}, "g0w0": {"method": "Our DFT code ran G₀W₀ from r²SCAN, without spin–orbit coupling, on the host's own cell, with a k-mesh of 3×3×3, and on the defect's closed shells, with the supercell's 96 sites and one k-point. A closed shell's quasiparticle gives the level with the atoms held, and our own code corrects that for the cell's size, taking its charge as a point. VASP's energy of the relaxation that follows is added where an electron leaves, and subtracted where one arrives. A level that takes several electrons at once is the mean of its steps. These levels weren't converged in the cell's size or checked against measurements, and a d or f level can depend strongly on the functional from which G₀W₀ starts.", "host's_gap_eV": 8.12, "levels": {"(+1/0)": {"r²SCAN's_level_as_percent_of_HSE06's_gap": 25, "G₀W₀'s_level_above_its_valence_band_eV": 1.98, "as_percent_of_its_gap": 24, "steps": [{"from_charge": 1, "to_charge": 0, "G₀W₀'s_level_with_the_atoms_held_eV": 2.71, "r²SCAN's_relaxation_energy_eV": 0.73, "change_in_a_larger_supercell_eV": 0.01}]}}}}, "HSE06": {"method": {"name": "HSE06 supercell at one k-point, with the atoms relaxed from where r²SCAN left them after a search in PBEsol, and also from where the other hybrid did, and corrected for its size, with r²SCAN's changes of energy in a larger supercell of 252 atoms", "program": "Our DFT code, after the semilocal runs in VASP 6.6.1, with our own scripts for the search, the relaxations and the size correction", "known_error": "As it's run here, against 45 measured levels of 3d metals on a site (19 in Si or Ge), this method was 0.18 eV off on average, or 16% of the gap (101% at worst), where guessing mid-gap is 24% off. Any that it didn't find in the gap (7) count as at its edge. That missed our pass mark, since it often mistook the change from one guest to another. As it's run here, 30 levels of 3d metals were 0.18 eV from measured ones on average, or 21% of their mean depth. Any that it didn't find in the gap (5) count as at its edge. The tests of the method as it's run here weren't blind: the calculation, and our rules for which values count, were refined after results on those cases had been seen, though nothing was fitted to them."}, "values": {"host_band_gap_eV": 7.25, "stable_charges": [1, 0, -1, -2], "transition_levels": [{"charges": "+1/0", "above_valence_band_eV": 1.13, "below_conduction_band_eV": 6.12}, {"charges": "0/-1", "above_valence_band_eV": 2.54, "below_conduction_band_eV": 4.7}, {"charges": "-1/-2", "above_valence_band_eV": 5.16, "below_conduction_band_eV": 2.08}], "capture_of_a_carrier": {"charge_before": 0, "captures": "electron", "zero_phonon_line_eV": 4.7, "relaxation_energy_eV": 1.34, "mean_phonon_energy_meV": 71, "huang_rhys_factor": 18.8, "classical_barrier_to_nonradiative_capture_eV": 2.11, "emission_peak_if_radiative_eV": 3.36, "emission_width_at_300_K_eV": 0.77}}}, "DD-RSH-CAM": {"method": {"name": "DD-RSH-CAM supercell at one k-point, with the atoms relaxed from where r²SCAN left them after a search in PBEsol, and corrected for its size, with r²SCAN's changes of energy in a larger supercell of 252 atoms", "program": "Our DFT code, after the semilocal runs in VASP 6.6.1, with our own scripts for the search, the relaxations and the size correction", "known_error": "As it's run here, against 42 measured levels of 3d metals on a site (19 in Si or Ge), this method was 0.23 eV off on average, or 19% of the gap (89% at worst), where guessing mid-gap is 24% off. Any that it didn't find in the gap (7) count as at its edge. That missed our pass mark, since it often mistook the change from one guest to another. It gave no value for 3 more. As it's run here, 27 levels of 3d metals were 0.44 eV from measured ones on average, or 51% of their mean depth. We count that as a miss. Any that it didn't find in the gap (7) count as at its edge. It gave no value for 3 more, which may be the harder ones. The tests of the method as it's run here weren't blind: the calculation, and our rules for which values count, were refined after results on those cases had been seen, though nothing was fitted to them."}, "values": {"host_band_gap_eV": 8.89, "stable_charges": [1, 0, -1, -2, -3], "transition_levels": [{"charges": "+1/0", "above_valence_band_eV": 1.13, "below_conduction_band_eV": 7.77}, {"charges": "0/-1", "above_valence_band_eV": 2.7, "below_conduction_band_eV": 6.19}, {"charges": "-1/-2", "above_valence_band_eV": 5.98, "below_conduction_band_eV": 2.92}, {"charges": "-2/-3", "above_valence_band_eV": 8.71, "below_conduction_band_eV": 0.18}], "capture_of_a_carrier": {"charge_before": -2, "captures": "hole", "zero_phonon_line_eV": 5.98, "relaxation_energy_eV": 1.22, "mean_phonon_energy_meV": 77, "huang_rhys_factor": 15.8, "classical_barrier_to_nonradiative_capture_eV": 4.63, "emission_peak_if_radiative_eV": 4.75, "emission_width_at_300_K_eV": 0.76}}}}, "agreement": "The functionals r²SCAN, HSE06 and DD-RSH-CAM agree that this defect can turn positive (a donor level) or negative (an acceptor level), but not on its charges: in r²SCAN and HSE06 it is stable at a charge of +1, 0, −1 and −2; in DD-RSH-CAM at +1, 0, −1, −2 and −3. A level counts here however deep it is, and needn't dope the crystal. Further charges may be stable in r²SCAN. Of the levels that can be compared, (+1/0) differs most: r²SCAN, HSE06 and DD-RSH-CAM put it 25%, 16% and 13% of the way up their gaps, and differ by 12% of the gap. These results aren't independent: the hybrids start from r²SCAN's structures and spins, or from each other's, and try no other charge, and r²SCAN takes HSE06's band edges. At a charge of −3 their spins differ, with a net moment of 0 μB in r²SCAN, 2 μB in HSE06 and 2 μB in DD-RSH-CAM.", "formation_energy_from_the_elements_in_mid_gap": {"about": "The guest comes from its element at 0 K, and any atom that it replaces returns to its own, so no compound limits their chemical potentials. The Fermi level is in the middle of HSE06's gap, and each method has its own lowest charge there. The elements have r²SCAN's structures and magnetic orders in each method, but for weak moments and moves worth under 0.05 eV, and any change that r²SCAN found in a larger supercell is added in each. Unless it's noted otherwise, the r²SCAN and rev-vdW-DF2 values are VASP's, shifted by our DFT code's difference from it on single points in r²SCAN. The HSE06 value comes from the same code and supercells as its levels, with no dispersion forces. The rev-vdW-DF2 value comes from single points in VASP on r²SCAN's structures and spins, at each charge within 0.5 eV of the lowest in r²SCAN. HSE06's and rev-vdW-DF2's formation energies haven't been checked against measurements. HSE06's value rests on elemental Hf and V, and a hybrid is poorly suited to a metal with partly filled d bands. The shift of VASP's values is 0.28 eV downwards.", "r²SCAN": {"program": "VASP, shifted towards our DFT code", "charge": -1, "energy_eV": 4.93}, "HSE06": {"program": "our DFT code", "charge": -1, "energy_eV": 4.15, "by_charge_with_fermi_level_at_valence_band_top_eV": {"+1": 4.1, "0": 5.23, "−1": 7.77, "−2": 12.93}}, "rev-vdW-DF2": {"program": "VASP, shifted towards our DFT code", "charge": -1, "energy_eV": 5.33}, "agreement": {"on_the_sign": "they agree", "spread_eV": 1.18, "spread_as_percent_of_the_mean_size": 25}}, "explaining_quantities": {"about": "These are for the first supercell, and the charges that came out stable, except those whose energy is only an estimate. Each functional relaxes from the last one's structure, and stops once it's predicted to gain under 8 meV more (16 in r²SCAN, after its first step), so distances may be a few hundredths of an Å off its own minimum, or still the last one's. One k-point can split bonds that should be equal, by as much as 6% for a soft centre in a narrow gap, and so a splitting of that size doesn't show a real distortion. A guest's move off its site may be false too. Orbitals are Kohn–Sham ones at the supercell's one k-point, which misses the band edges, and count from that functional's own valence-band top with no correction for the cell's charge, so they aren't transition levels. The nearest atoms needn't all be bonded.", "host_band_edges_on_r²SCAN's_structure_with_the_mean_potentials_aligned": {"r²SCAN": {"valence_band_top_eV": 0.0, "conduction_band_bottom_eV": 5.95}, "HSE06": {"valence_band_top_eV": -0.82, "conduction_band_bottom_eV": 6.43}}, "host_static_permittivity_in_r²SCAN_principal_values": [11.6, 11.6, 11.6], "r²SCAN": {"moments_and_shares": "within VASP's atomic spheres", "nearest_atoms_of_the_replaced_atom_Å": {"O": [2.11, 2.11, 2.11, 2.11, 2.26, 2.26, 2.26, 2.26]}, "by_charge": {"+1": {"no_atom_moved_in_this_functional": true, "nearest_atoms_Å": {"O": [1.98, 1.98, 1.98, 1.99, 2.17, 2.18, 2.18, 2.18]}, "guest_off_its_site_Å": 0.01, "largest_move_of_a_host_atom_Å": 0.14, "the_cell's_moment_μB": 0, "highest_filled_orbital": {"eV": -0.02, "percent_on_the_guest": 0}, "lowest_empty_orbital": {"eV": 1.39, "percent_on_the_guest": 81}}, "0": {"no_atom_moved_in_this_functional": true, "nearest_atoms_Å": {"O": [2.05, 2.06, 2.06, 2.06, 2.19, 2.19, 2.19, 2.19]}, "guest_off_its_site_Å": 0.0, "largest_move_of_a_host_atom_Å": 0.08, "the_cell's_moment_μB": 1, "moment_on_the_guest_μB": 1.05, "highest_filled_orbital": {"eV": 1.03, "percent_on_the_guest": 76}, "lowest_empty_orbital": {"eV": 2.39, "percent_on_the_guest": 78}}, "-1": {"nearest_atoms_Å": {"O": [2.03, 2.11, 2.11, 2.16, 2.16, 2.17, 2.27, 2.73]}, "guest_off_its_site_Å": 0.18, "largest_move_of_a_host_atom_Å": 0.28, "the_cell's_moment_μB": 2, "moment_on_the_guest_μB": 1.87, "highest_filled_orbital": {"eV": 2.0, "percent_on_the_guest": 86}, "lowest_empty_orbital": {"eV": 3.83, "percent_on_the_guest": 85}}, "-2": {"nearest_atoms_Å": {"O": [2.12, 2.13, 2.16, 2.17, 2.21, 2.22, 2.74], "Si": [2.74]}, "guest_off_its_site_Å": 0.3, "largest_move_of_a_host_atom_Å": 0.22, "the_cell's_moment_μB": 3, "moment_on_the_guest_μB": 2.66, "highest_filled_orbital": {"eV": 4.47, "percent_on_the_guest": 90}, "lowest_empty_orbital": {"eV": 5.96, "percent_on_the_guest": 0}}}}, "HSE06": {"moments_and_shares": "Hirshfeld's and Voronoi's, in our DFT code", "nearest_atoms_of_the_replaced_atom_Å": {"O": [2.12, 2.12, 2.12, 2.12, 2.26, 2.26, 2.26, 2.26]}, "by_charge": {"+1": {"nearest_atoms_Å": {"O": [1.96, 1.96, 1.96, 1.97, 2.15, 2.16, 2.16, 2.16]}, "guest_off_its_site_Å": 0.0, "largest_move_of_a_host_atom_Å": 0.17, "the_cell's_moment_μB": 0, "highest_filled_orbital": {"eV": -0.01, "percent_on_the_guest": 0}, "lowest_empty_orbital": {"eV": 2.67, "percent_on_the_guest": 73}}, "0": {"nearest_atoms_Å": {"O": [2.05, 2.05, 2.05, 2.05, 2.17, 2.17, 2.17, 2.17]}, "guest_off_its_site_Å": 0.0, "largest_move_of_a_host_atom_Å": 0.09, "the_cell's_moment_μB": 1, "moment_on_the_guest_μB": 1.01, "highest_filled_orbital": {"eV": 0.32, "percent_on_the_guest": 44}, "lowest_empty_orbital": {"eV": 3.92, "percent_on_the_guest": 73}}, "-1": {"nearest_atoms_Å": {"O": [2.01, 2.11, 2.11, 2.14, 2.14, 2.16, 2.26, 2.71]}, "guest_off_its_site_Å": 0.19, "largest_move_of_a_host_atom_Å": 0.26, "the_cell's_moment_μB": 2, "moment_on_the_guest_μB": 1.84, "highest_filled_orbital": {"eV": 1.43, "percent_on_the_guest": 70}, "lowest_empty_orbital": {"eV": 5.69, "percent_on_the_guest": 78}}, "-2": {"nearest_atoms_Å": {"O": [2.12, 2.12, 2.15, 2.15, 2.22, 2.22, 2.74], "Si": [2.72]}, "guest_off_its_site_Å": 0.31, "largest_move_of_a_host_atom_Å": 0.21, "the_cell's_moment_μB": 3, "moment_on_the_guest_μB": 2.67, "highest_filled_orbital": {"eV": 4.27, "percent_on_the_guest": 83}, "lowest_empty_orbital": {"eV": 7.24, "percent_on_the_guest": 0}}}}, "DD-RSH-CAM": {"moments_and_shares": "Hirshfeld's and Voronoi's, in our DFT code", "nearest_atoms_of_the_replaced_atom_Å": {"O": [2.13, 2.13, 2.13, 2.13, 2.26, 2.26, 2.26, 2.26]}, "by_charge": {"+1": {"nearest_atoms_Å": {"O": [1.95, 1.96, 1.96, 1.96, 2.14, 2.15, 2.15, 2.15]}, "guest_off_its_site_Å": 0.0, "largest_move_of_a_host_atom_Å": 0.18, "the_cell's_moment_μB": 0, "highest_filled_orbital": {"eV": 0.0, "percent_on_the_guest": 0}, "lowest_empty_orbital": {"eV": 4.33, "percent_on_the_guest": 76}}, "0": {"nearest_atoms_Å": {"O": [2.05, 2.05, 2.05, 2.05, 2.16, 2.16, 2.16, 2.16]}, "guest_off_its_site_Å": 0.0, "largest_move_of_a_host_atom_Å": 0.1, "the_cell's_moment_μB": 1, "moment_on_the_guest_μB": 1.04, "highest_filled_orbital": {"eV": 0.04, "percent_on_the_guest": 0}, "lowest_empty_orbital": {"eV": 5.62, "percent_on_the_guest": 73}}, "-1": {"nearest_atoms_Å": {"O": [2.01, 2.12, 2.12, 2.15, 2.15, 2.18, 2.26, 2.7]}, "guest_off_its_site_Å": 0.19, "largest_move_of_a_host_atom_Å": 0.25, "the_cell's_moment_μB": 2, "moment_on_the_guest_μB": 1.86, "highest_filled_orbital": {"eV": 0.42, "percent_on_the_guest": 42}, "lowest_empty_orbital": {"eV": 7.92, "percent_on_the_guest": 78}}, "-2": {"nearest_atoms_Å": {"O": [2.14, 2.14, 2.16, 2.16, 2.24, 2.25, 2.73, 2.73]}, "guest_off_its_site_Å": 0.3, "largest_move_of_a_host_atom_Å": 0.21, "the_cell's_moment_μB": 3, "moment_on_the_guest_μB": 2.71, "highest_filled_orbital": {"eV": 3.61, "percent_on_the_guest": 83}, "lowest_empty_orbital": {"eV": 8.88, "percent_on_the_guest": 0}}, "-3": {"nearest_atoms_Å": {"O": [2.14, 2.14, 2.15, 2.17, 2.23, 2.25, 2.71, 2.73]}, "guest_off_its_site_Å": 0.29, "largest_move_of_a_host_atom_Å": 0.22, "the_cell's_moment_μB": 2, "moment_on_the_guest_μB": 2.71, "highest_filled_orbital": {"eV": 7.03, "percent_on_the_guest": 0}, "lowest_empty_orbital": {"eV": 8.92, "percent_on_the_guest": 0}}}}}, "structure": {"host": {"relaxed_in": "r²SCAN", "relaxed_by": "our DFT code", "origin_choice": 2, "cell": {"a": 6.581, "c": 5.971}, "sites": [["Hf", "4a", 0, 0.75, 0.125], ["Si", "4b", 0, 0.25, 0.375], ["O", "16h", 0, 0.0654, 0.1948]], "starting_structure": "a measured one from the Crystallography Open Database"}, "defect_in_r²SCAN": {"supercell_vectors_Å": [[6.581, -6.581, 5.971], [6.581, 6.581, 5.971], [-6.581, -6.581, 5.971]], "the_16_nearest_atoms_from_the_guest_by_charge_Å": {"+1": [["O", 0.0, 1.93, 0.43], ["O", 1.94, -0.01, -0.42], ["O", -1.94, -0.01, -0.42], ["O", 0.0, -1.95, 0.42], ["O", 0.0, 1.18, -1.83], ["O", 1.18, -0.01, 1.83], ["O", 0.0, -1.19, -1.83], ["O", -1.18, -0.01, 1.83], ["Si", 0.0, 0.0, -2.95], ["Si", 0.0, -0.01, 2.96], ["Si", 0.0, 3.21, 1.49], ["Si", 3.21, -0.01, -1.49], ["Si", -3.21, -0.01, -1.49], ["Si", 0.0, -3.22, 1.49], ["Hf", 0.0, 3.29, -1.5], ["Hf", -3.29, -0.01, 1.5]], "0": [["O", 0.0, 2.01, 0.41], ["O", -2.01, 0.0, -0.41], ["O", 2.02, 0.0, -0.41], ["O", 0.0, -2.02, 0.41], ["O", 0.0, 1.19, -1.84], ["O", 1.19, 0.0, 1.84], ["O", 0.0, -1.19, -1.84], ["O", -1.19, 0.0, 1.84], ["Si", 0.0, 0.0, -2.95], ["Si", 0.0, 0.0, 2.95], ["Si", -3.24, 0.0, -1.48], ["Si", 0.0, 3.24, 1.49], ["Si", 3.24, 0.0, -1.48], ["Si", 0.0, -3.24, 1.49], ["Hf", 0.0, 3.27, -1.48], ["Hf", -3.28, 0.0, 1.48]], "-1": [["O", 0.0, 2.01, 0.27], ["O", 2.04, -0.12, -0.54], ["O", -2.04, -0.11, -0.54], ["O", 1.21, -0.08, 1.78], ["O", -1.22, -0.09, 1.78], ["O", 0.0, -2.16, 0.22], ["O", 0.0, 1.06, -2.01], ["O", 0.0, -1.48, -2.29], ["Si", 0.0, -0.09, 2.85], ["Si", 0.0, -0.13, -3.12], ["Si", 0.0, 3.21, 1.35], ["Hf", 3.26, -0.11, 1.32], ["Hf", -3.27, -0.11, 1.32], ["Hf", 0.0, 3.14, -1.62], ["Si", 0.0, -3.35, 1.32], ["Si", 3.24, -0.11, -1.63]], "-2": [["O", 0.0, -2.12, 0.09], ["O", 0.0, 2.12, 0.09], ["O", 1.27, 0.0, 1.75], ["O", -1.28, 0.0, 1.75], ["O", 2.1, 0.0, -0.68], ["O", -2.11, 0.0, -0.68], ["Si", 0.0, 0.0, 2.74], ["O", 0.0, -1.32, -2.4], ["O", 0.0, 1.32, -2.4], ["Si", 0.0, 0.0, -3.29], ["Hf", 3.25, 0.0, 1.16], ["Hf", -3.26, 0.0, 1.16], ["Si", 0.0, -3.3, 1.19], ["Si", 0.0, 3.3, 1.19], ["Hf", 0.0, -3.22, -1.78], ["Hf", 0.0, 3.22, -1.78]]}}}, "notes": {"on all the methods": ["Charges from +1 to −3 were calculated, in a supercell of 96 atoms whose images lie 11.1 Å apart. There, at one mean-value k-point, away from Γ, VASP relaxed 62 defect structures with PBEsol, and then, with r²SCAN, the best at each charge that the defect held. A relaxation stops, often at its first step in the second functional, once it is predicted to gain under 4 meV more in the first or 8 meV in the second (16 after its first step), and that gain is counted. One that runs out of steps may have up to 50 meV left. The size correction (after Kumagai and Oba) uses a static permittivity of 11.6. Of the structures in PBEsol, 24 began from random distortions, at charges of +1, 0, −1 and −2. Where PBEsol left other forms near the best there, the lowest few were relaxed in r²SCAN too. Last, ten in PBEsol began from the best structure of a nearby charge. That stage found no clearly lower state that is counted. Since the first supercell's size can decide between close structures, one more of them, at a charge of −2, was relaxed in r²SCAN in a larger one too. No clearly lower state came of that.", "Only the nearest neighbours are listed, so longer bonds may be left out.", "Every value leaves out spin–orbit coupling, which in r²SCAN hardly changes the host's gap.", "The host was relaxed with its symmetry kept. On a coarser k-mesh that both codes took, VASP's gap with the supercell's PAW files differs from our DFT code's in HSE06 by −0.108 eV (−1.5%), and in DD-RSH-CAM by −0.195 eV (−2.2%). The conduction-band bottom is set by our DFT code's gap, so depths below it from VASP's cells would change by as much against VASP's own.", "DD-RSH-CAM's share of exact exchange comes from the electronic permittivity in r²SCAN, and wasn't made self-consistent. Fitted to the screening in the random-phase approximation on r²SCAN's bands, its inverse range is 1.49 Å⁻¹.", "The search can still miss a lower structure. In 91 settled defects of a random sample, twelve further random starting structures at each charge that they held lowered the least energy at some Fermi level by over 0.1 eV in 11, in r²SCAN's first supercell. The median of those falls was 0.4 eV (17% of the gap), and the largest 1.9 eV. Counting unstable charges too, 27 of 424 states fell by over 0.1 eV. This record's values include no such further random structures.", "To scale any error here, 0.1 eV is 1.4% of this crystal's gap in HSE06. The tests and other runs of ours that the methods' notes cite mostly used earlier builds of the programs."], "on r²SCAN": ["At a charge of −3, HSE06's search found another spin lower, by up to 1.72 eV. That may not have been run or counted in r²SCAN, so its energy there may be too high, and a level wrong or missing.", "Aligned by the mean electrostatic potential, HSE06's valence-band top lies 0.82 eV below r²SCAN's, and its conduction-band bottom 0.48 eV above r²SCAN's, whose gap is 5.95 eV with the supercell's settings. Unless it is said below, a deep level stays put while those edges move, so its depth changes by that edge's shift.", "With r²SCAN, VASP also relaxed the states that are stable or nearly so in a larger supercell, of 252 atoms whose images lie 14.5 Å apart, and corrected them likewise. That changed their energies by −0.03 eV at +1, −0.03 eV at 0, +0.01 eV at −1 and +0.05 eV at −2. The results include those changes, while the structures and the relaxation that follows a capture are the first cell's. Any other charge takes the change of the nearest one that was repeated. Counting from the valence-band top, the first cell alone gave (+1/0) at 1.78 eV; (0/−1) at 2.88 eV; (−1/−2) at 5.12 eV.", "At a charge of +1, it has 8 O at 1.98 to 2.18 Å, where Hf had 8 O at 2.12 to 2.26 Å. At a charge of 0, with one unpaired electron and 88% of the atoms' spin on one V, it has 8 O at 2.05 to 2.19 Å, where Hf had 8 O at 2.12 to 2.26 Å. At a charge of −1, with two unpaired electrons and 96% of the atoms' spin on one V, it has 7 O at 2.03 to 2.27 Å, where Hf had 8 O at 2.12 to 2.26 Å (of which 1 O is now 2.73 Å away). At a charge of −2, with three unpaired electrons and 97% of the atoms' spin on one V, it has 6 O at 2.12 to 2.22 Å, where Hf had 8 O at 2.12 to 2.26 Å (of which 2 O are now 2.74 Å away), and lies 0.3 Å off the site.", "At a charge of 0 the defect can capture an electron from the conduction-band bottom, which frees 4.33 eV. The atoms then move, by 2.5 amu^½ Å in mass-weighted distance, and give 1.23 eV to phonons, so the emission peaks at 3.09 eV. Of that relaxation, 0.37 eV is the correction for the cell's size, mostly for the ions' polarisation beyond it. The motion and its forces are only those within the cell. By the forces that set off that motion, the phonons' mean energy is 67 meV, and so the Huang–Rhys factor is 18. That makes the band 0.68 eV wide at half its height in the cold, and 0.73 eV at 300 K. The two states' parabolas cross 1.9 eV up, which is the classical barrier to capture without light. Any error in HSE06's gap passes into these energies. Stiff modes rule the phonons' mean energy, so the Huang–Rhys factor is a lower bound. This isn't the light of a transition within V's own d or f shells, which wasn't calculated. The electron is taken from its band's edge, though by this method it first traps itself in this crystal, by 0.55 eV, which would lower the zero-phonon line by as much. In our tests of an earlier version of this method in GaN, emission peaks were 0.15 to 0.9 eV too low, or 4 to 26% of its gap.", "Where V has a partly filled d or f shell, its levels are less sure, since r²SCAN misplaces such a shell.", "No formation energy is given at a charge of −3, where the spin that lay lowest in PBEsol had some of its charge in a band, so that the one that was kept may be an excited state.", "O₂ is taken as no richer than at 1000 K and 1 bar, and all else is at 0 K. With the Fermi level less than 2.40 eV below the conduction-band bottom its energy is below zero, so it would form until it had pushed the Fermi level back.", "HSE06 often makes so wide a gap too narrow, by a few tenths of an eV or, in the widest, by over 2 eV, so levels may lie further from one edge or both than is given, and one just inside the true gap may be missed. The edges' error also passes into the formation energies of charged states, and of those with a shallow or localised carrier.", "The chemical potentials rest on energies at 0 K in r²SCAN, by our DFT code, of the elements, the host and any competing phases, each relaxed within its symmetry and searched for lower magnetic states in small cells. Those phases were picked from lists of known and predicted crystals by earlier calculations and learned potentials' estimates, so one may have been missed. Unmeasured cells that seem to be only the host with a little of the guest weren't counted.", "The formation energy depends only on the difference between the two chemical potentials, and other pairs may give the same."], "on HSE06": ["Our DFT code then relaxed the perfect cell and seven of the defect's structures in HSE06, on the same lattice. The perfect cell's atoms moved by up to 0.01 Å, which gained 0.07 eV, and the defect's structures were given the same moves beforehand. The valence-band top and the gap of 7.24 eV are HSE06's by our DFT code for the crystal's own cell, whose atoms were relaxed likewise, but on a k-mesh and with its symmetry kept. That hardly changed the gap.", "At each structure's end our DFT code searched for a lower electronic state, with the net spin free. The atoms were held in that search, so it can miss a state that is lower only once they have moved. At a charge of −3 the state that counts is that search's, with two unpaired electrons, and lies 1.72 eV below the state with no net spin from which the search began, which is part of its gain on relaxing.", "At a charge of −3 the defect was also relaxed from the structure and spin that it has in DD-RSH-CAM, which gave no clearly lower state that it holds tightly.", "With r²SCAN, VASP also relaxed the states that are stable or nearly so in a larger supercell, of 252 atoms whose images lie 14.5 Å apart, and corrected them likewise. That changed their energies by −0.03 eV at +1, −0.03 eV at 0, +0.01 eV at −1 and +0.05 eV at −2. HSE06 wasn't run in that cell, and its energies at those charges are given the same changes. Any other charge takes the change of the nearest one that was repeated.", "As the Fermi level rises through the gap, the defect's charge goes from +1 to 0, then −1, then −2. (+1/0) lies 1.13 eV above the valence-band top and 6.12 eV below the conduction-band bottom. (0/−1) lies 2.54 eV above the valence-band top and 4.70 eV below the conduction-band bottom. (−1/−2) lies 5.16 eV above the valence-band top and 2.08 eV below the conduction-band bottom.", "Counting from the valence-band top, the study from r²SCAN's energies, in the same gap, has (+1/0) at 1.78 eV; (0/−1) at 2.92 eV; (−1/−2) at 5.16 eV.", "At a charge of +1, it has 8 O at 1.96 to 2.16 Å, where Hf had 8 O at 2.12 to 2.26 Å. At a charge of 0, with one unpaired electron and 88% of the atoms' spin on one V, it has 8 O at 2.05 to 2.17 Å, where Hf had 8 O at 2.12 to 2.26 Å. At a charge of −1, with two unpaired electrons and 92% of the atoms' spin on one V, it has 7 O at 2.01 to 2.26 Å, where Hf had 8 O at 2.12 to 2.26 Å (of which 1 O is now 2.71 Å away). At a charge of −2, with three unpaired electrons and 89% of the atoms' spin on one V, it has 6 O at 2.12 to 2.22 Å, where Hf had 8 O at 2.12 to 2.26 Å (of which 2 O are now 2.74 Å away), and lies 0.3 Å off the site.", "The defect's own relaxation in HSE06 gained 0.05 eV at +1, 0.02 eV at 0, 0.03 eV at −1, 0.02 eV at −2 and 1.75 eV at −3.", "At a charge of 0 the defect can capture an electron from the conduction-band bottom, which frees 4.70 eV. The atoms then move, by 2.5 amu^½ Å in mass-weighted distance, and give 1.34 eV to phonons, so the emission peaks at 3.36 eV. Of that relaxation, 0.37 eV is the correction for the cell's size, mostly for the ions' polarisation beyond it. The motion and its forces are only those within the cell. By the forces that set off that motion, the phonons' mean energy is 71 meV, and so the Huang–Rhys factor is 19. That makes the band 0.73 eV wide at half its height in the cold, and 0.77 eV at 300 K. The two states' parabolas cross 2.1 eV up, which is the classical barrier to capture without light. Any error in HSE06's gap passes into these energies. Stiff modes rule the phonons' mean energy, so the Huang–Rhys factor is a lower bound. This isn't the light of a transition within V's own d or f shells, which wasn't calculated. This hybrid's light, as it's calculated here, wasn't checked against measurement.", "Where V has a partly filled d or f shell, its levels are less sure, since its starting structures and spins come from semilocal functionals, and a hybrid too can misplace such a shell.", "HSE06 often makes so wide a gap too narrow, by a few tenths of an eV or, in the widest, by over 2 eV, so levels may lie further from one edge or both than is given, and one just inside the true gap may be missed."], "on DD-RSH-CAM": ["Our DFT code then relaxed the perfect cell and six of the defect's structures in DD-RSH-CAM, on the same lattice. The perfect cell's atoms moved by up to 0.01 Å, which gained 0.30 eV, and the defect's structures were given the same moves beforehand. The valence-band top and the gap of 8.89 eV are DD-RSH-CAM's by our DFT code for the crystal's own cell, whose atoms were relaxed likewise, but on a k-mesh and with its symmetry kept. That narrowed the gap by 0.03 eV. DD-RSH-CAM's share of exact exchange falls from 100% at short range to 27% at long range, which is the inverse of the crystal's electronic permittivity, and is half way between at 0.3 Å. Where a band edge is made of d levels whose shell isn't full, DD-RSH-CAM's gap can be far too wide: by 1 to 3 eV in the monoxides from MnO to NiO (Liu et al., 2020, J. Phys.: Condens. Matter 32, 015502). In our tests it is 0.7 eV too wide in TiO₂, whose shell is empty, and in LiCoO₂, whose cobalt has no moment, it is 6.5 eV where HSE06 gives 4.2.", "At each structure's end our DFT code searched for a lower electronic state, with the net spin free. The atoms were held in that search, so it can miss a state that is lower only once they have moved. At a charge of −3 the state that counts is that search's, with two unpaired electrons, and lies 3.39 eV below the state with no net spin from which the search began, which is part of its gain on relaxing.", "With r²SCAN, VASP also relaxed the states that are stable or nearly so in a larger supercell, of 252 atoms whose images lie 14.5 Å apart, and corrected them likewise. That changed their energies by −0.03 eV at +1, −0.03 eV at 0, +0.01 eV at −1 and +0.05 eV at −2. DD-RSH-CAM wasn't run in that cell, and its energies at those charges are given the same changes. Any other charge takes the change of the nearest one that was repeated.", "As the Fermi level rises through the gap, the defect's charge goes from +1 to 0, then −1, then −2, then −3. (+1/0) lies 1.13 eV above the valence-band top and 7.77 eV below the conduction-band bottom. (0/−1) lies 2.70 eV above the valence-band top and 6.19 eV below the conduction-band bottom. (−1/−2) lies 5.98 eV above the valence-band top and 2.92 eV below the conduction-band bottom. (−2/−3) lies 8.71 eV above the valence-band top and 0.18 eV below the conduction-band bottom.", "Counting from the valence-band top, the study from r²SCAN's energies, in HSE06's gap of 7.2 eV, has (+1/0) at 1.78 eV; (0/−1) at 2.92 eV; (−1/−2) at 5.16 eV. That puts (+1/0) 5.46 eV, (0/−1) 4.33 eV and (−1/−2) 2.09 eV below HSE06's conduction-band bottom.", "At a charge of +1, it has 8 O at 1.95 to 2.15 Å, where Hf had 8 O at 2.13 to 2.26 Å. At a charge of 0, with one unpaired electron and 88% of the atoms' spin on one V, it has 8 O at 2.05 to 2.16 Å, where Hf had 8 O at 2.13 to 2.26 Å. At a charge of −1, with two unpaired electrons and 93% of the atoms' spin on one V, it has 7 O at 2.01 to 2.26 Å, where Hf had 8 O at 2.13 to 2.26 Å (of which 1 O is now 2.70 Å away). At a charge of −2, with three unpaired electrons and 91% of the atoms' spin on one V, it has 6 O at 2.14 to 2.25 Å, where Hf had 8 O at 2.13 to 2.26 Å (of which 2 O are now 2.73 Å away), and lies 0.3 Å off the site. At a charge of −3, with two unpaired electrons and 69% of the atoms' spin on one V, it has 6 O at 2.14 to 2.25 Å, where Hf had 8 O at 2.13 to 2.26 Å (of which 2 O are now 2.72 Å away), and lies 0.3 Å off the site.", "The defect's own relaxation in DD-RSH-CAM gained 0.11 eV at +1, 0.03 eV at 0, 0.02 eV at −1, 0.01 eV at −2 and 3.48 eV at −3.", "At a charge of −2 the defect can capture a hole from the valence-band top, which frees 5.98 eV. The atoms then move, by 2.4 amu^½ Å in mass-weighted distance, and give 1.22 eV to phonons, so the emission peaks at 4.75 eV. Of that relaxation, 0.36 eV is the correction for the cell's size, mostly for the ions' polarisation beyond it. The motion and its forces are only those within the cell. By the forces that set off that motion, the phonons' mean energy is 77 meV, and so the Huang–Rhys factor is 16. That makes the band 0.72 eV wide at half its height in the cold, and 0.76 eV at 300 K. The two states' parabolas cross 4.6 eV up, which is the classical barrier to capture without light. Any error in DD-RSH-CAM's gap passes into these energies. Stiff modes rule the phonons' mean energy, so the Huang–Rhys factor is a lower bound. This isn't the light of a transition within V's own d or f shells, which wasn't calculated. This hybrid's light, as it's calculated here, wasn't checked against measurement.", "Where V has a partly filled d or f shell, its levels are less sure, since its starting structures and spins come from semilocal functionals, and a hybrid too can misplace such a shell. That near the conduction-band bottom, and at so high a charge, (−2/−3) may not lie in the gap at all, given the error of the correction for the cell's size.", "In the study in r²SCAN, the last electron at a charge of −3 is bound hardly more deeply, if at all, than one that traps itself in the perfect crystal, which gains 0.55 eV with its self-interaction avoided. So it may belong or pass to the host, and that charge may not be stable."]}, "run_times": ["HSE06 single point, with a search for lower states, in our DFT code, 2 runs (96 atoms): 658 to 1,819 s each on 8 vCPUs (AMD EPYC, Intel Xeon).", "HSE06 relaxation, with a search for lower states, in our DFT code, 8 runs (96 atoms): 410 to 3,648 s each on 8 vCPUs (AMD EPYC, Intel Xeon).", "HSE06 band edges of the host in our DFT code (12 atoms): 18 s on 16 vCPUs (AMD EPYC).", "HSE06 relaxation of the host's own cell in our DFT code (12 atoms): 39 s on 8 vCPUs (AMD EPYC).", "HSE06 band edges of the host in our DFT code (12 atoms): 88 s on 8 vCPUs (Intel Xeon).", "DD-RSH-CAM single point, with a search for lower states, in our DFT code, 2 runs (96 atoms): 839 to 2,379 s each on 8 vCPUs (AMD EPYC).", "DD-RSH-CAM relaxation, with a search for lower states, in our DFT code, 8 runs (96 atoms): 620 to 28,516 s each on 8 vCPUs (AMD EPYC, Intel Xeon).", "DD-RSH-CAM band edges of the host in our DFT code (12 atoms): 33 s on 16 vCPUs (AMD EPYC).", "DD-RSH-CAM relaxation of the host's own cell in our DFT code (12 atoms): 637 s on 8 vCPUs (Intel Xeon).", "DD-RSH-CAM band edges of the host in our DFT code (12 atoms): 148 s on 8 vCPUs (Intel Xeon).", "HSE06 single point of a reference in our DFT code, 2 runs (1 to 2 atoms): 21 to 61 s each on 8 vCPUs (AMD EPYC).", "r²SCAN single point, with a search for lower states, in our DFT code, 5 runs (96 atoms): 58 to 279 s each on 8 vCPUs (AMD EPYC, Intel Xeon).", "r²SCAN single point of a reference in our DFT code, 2 runs (1 to 2 atoms): 3 to 7 s each on 8 vCPUs (AMD EPYC).", "G₀W₀ of the host in our DFT code (12 atoms): 10 s on 16 vCPUs (AMD EPYC).", "G₀W₀ of a doped supercell in our DFT code (96 atoms): 131 s on 16 vCPUs (AMD EPYC)."]}